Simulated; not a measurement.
{"formula": "CaCu3Sn4O12", "space_group": "Im-3", "property": "electric field gradients and quadrupole couplings", "method": {"name": "r²SCAN", "program": "dft", "known_error": "In our tests on 74 crystals, none a known magnet or with a U, 83 quadrupole couplings lay typically 10% from the measured ones, but small ones can be far off, and in four salts with nearly degenerate d orbitals Fe's Mössbauer splittings were mostly 1.6 to 3 times too large."}, "notes": ["The gradients are for atoms at rest. Vzz is the tensor's principal value of largest size. A coupling is the size of eQVzz/h, for the isotope's tabulated quadrupole moment Q (Stone, IAEA, INDC(NDS)-0833, 2021).", "Spin–orbit coupling is left out, which can move the gradients at and beside Sn. In our tests it moved some heavy elements' by next to nothing, and Bi's in Bi₂Se₃ by over half.", "The gradients are those of the magnetic state, whose order, uneven filling of the orbitals or slight distortion can give a site a gradient or an asymmetry that the structure's symmetry forbids. Where it makes a site's atoms differ, the largest is given. An NQR line leaves out the hyperfine field of that order, which would split it.", "The remaining notes are on the crystal's structure and ground state.", "r²SCAN can choose the wrong magnetic order, or give one to a crystal that really has none."], "caution": "The crystal's structure or ground state is in some doubt; see the notes after the results.", "structure": {"cell": {"a": 7.664}, "sites": [["Ca", "2a", 0, 0, 0], ["Cu", "6b", 0, 0.5, 0.5], ["Sn", "8c", 0.25, 0.25, 0.25], ["O", "24g", 0, 0.1708, 0.3075]], "relaxed_in": "r²SCAN", "starting_structure": "a calculated one from the Materials Project"}, "values": {"sites": {"Ca": {"Vzz_1e21_V_per_m2": 0.0}, "Cu": {"Vzz_1e21_V_per_m2": -7.11, "asymmetry": 0.29, "Vzz_axis": "along ⟨100⟩", "isotope": "63Cu", "quadrupole_coupling_size_MHz": 37.8, "highest_NQR_line_MHz": 19.2}, "Sn": {"Vzz_1e21_V_per_m2": -1.14, "asymmetry": 0.0}, "O": {"Vzz_1e21_V_per_m2": -8.37, "asymmetry": 0.55, "isotope": "17O", "quadrupole_coupling_size_MHz": 5.18, "highest_NQR_line_MHz": 1.48}}}, "ground_state": {"method": "r²SCAN", "program": "dft", "energy_above_hull_meV_per_atom": 34, "magnetic_order": "ferromagnetic"}, "notes_on_the_results": {"notes": ["By Löwdin's projections, Cu's d orbitals hold 9.30 electrons, and dxy + dx²−y² − (dxz + dyz)/2 − dz² is −0.59, with z along the axis of Vzz. These counts move charge from anions to cations, so they compare only between sites with like neighbours, and to about 0.03 electron. A positive imbalance makes Vzz more positive, but uneven p orbitals, which aren't counted, often outweigh it.", "The remaining notes are on the crystal's structure and ground state.", "Without a U, the gap in r²SCAN of a compound with moments on an open d shell can be several times too narrow."]}, "run_times": {"this_property": ["r²SCAN single point with electric field gradients (20 atoms, 6×6×6 k-mesh, spin-polarised): 8 s on 16 vCPUs (AMD EPYC).", "r²SCAN single point (20 atoms, 6×6×6 k-mesh, spin-polarised): 15 s on 16 vCPUs (AMD EPYC).", "Together these used 6.1 vCPU-minutes."]}}